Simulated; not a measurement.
{"formula": "Ba2IrN", "space_group": "I-42d", "property": "plasma frequency and Fermi velocity", "method": {"name": "r²SCAN+rVV10", "program": "The DFT code and BoltzTraP2 26.3.1", "known_error": "In our tests on 28 metals, its plasma frequencies missed the measured ones by 13% in the median and were mostly too high, most of all in the magnets Fe and FeSn, at 1.7 and 2.6 times the measured."}, "notes": ["BoltzTraP2 interpolated the bands from 110 irreducible k-points. The sums over the Fermi surface are at 300 K, without spin–orbit coupling. The plasma frequency is Drude's, unscreened. All electrons are taken to have one mean free path λ, which isn't calculated. Correlations that make electrons heavier are left out."], "values": {"plasma_frequency_eV": 3.41, "rms_fermi_velocity_1e5_m_per_s": 4.83, "resistivity_times_mean_free_path_1e-16_ohm_m2": 23.2, "lowest_plasma_frequency_eV": 1.73, "highest_plasma_frequency_eV": 5.38, "resistivity_times_mean_free_path_along_best_axis_1e-16_ohm_m2": 10.8, "resistivity_times_mean_free_path_along_worst_axis_1e-16_ohm_m2": 54.8}, "structure": {"cell": {"a": 11.274, "c": 3.782}, "sites": [["Ba", "8d", 0.4592, 0.25, 0.125], ["Ir", "4a", 0, 0, 0], ["N", "4b", 0, 0, 0.5]], "relaxed_in": "r²SCAN+rVV10", "starting_structure": "a calculated one from the Open Quantum Materials Database"}, "ground_state": {"method": "r²SCAN+rVV10", "program": "dft", "energy_above_hull_meV_per_atom": 29, "magnetic_order": "none"}, "notes_on_the_results": {"notes": ["The plasma frequency is 1.73 eV in the ab plane and 5.38 along c, with a root mean square of 3.41. On their own k-mesh, these sums have 0.57 states per eV and atom at the Fermi level.", "The resistivity times λ is 54.8 × 10⁻¹⁶ Ω m² in the ab plane and 10.8 along c, with a harmonic mean of 23.2.", "The remaining notes are on the crystal's structure and ground state.", "The crystal lies 29 meV per atom above another structure of this formula, one from Alexandria in space group P4/mmm."]}, "run_times": {"this_property": ["r²SCAN+rVV10 single point with band energies (8 atoms, 192 k-points, bands at 48 k-points): 25 s on 4 vCPUs (Intel Xeon).", "r²SCAN+rVV10 single point with band energies, 2 runs (8 atoms, 192 k-points): 13 s (bands at 110 k-points) and 36 s (bands at 320 k-points) on 16 vCPUs (Intel Xeon).", "BoltzTraP2, band interpolation and Boltzmann transport, 2 runs (8 atoms, 7 bands): 3 s (110 irreducible k-points) and 5 s (48 irreducible k-points) on 4 vCPUs (Intel Xeon).", "Together these used 15 vCPU-minutes."]}}